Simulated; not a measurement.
{"property": "XPS core-level shifts at a defect", "host": "silicon", "formula": "Si", "space_group": "Fd-3m", "defect": "As on a site of Si next to an interstitial C", "symbol": "As_Si–C_i(-1)", "charge": -1, "series": ["Core-level shifts of As in silicon", "Core-level shifts of C in silicon", "Core-level shifts of the host's atoms around a guest on a site of Si next to an interstitial C in silicon"], "method": "Every value is calculated by DFT, and not measured, in the plane-wave PAW program VASP 6.6.1. The cell has 216 sites, on a lattice from r²SCAN in our DFT code, with one mean-value k-point, a cutoff of 410 eV and the PAW files As_GW, C and Si_GW. The start is the lowest state of this charge in an earlier search of many sites, shapes and spins, in r²SCAN and HSE06. Its relaxation is in the meta-GGA r²SCAN, as a closed shell. That state's bonds, charges and core levels are used to choose at most three atoms, within 5.5 Å of the defect. On that structure, r²SCAN, the screened hybrid HSE06 and the GGA PBEsol give each one's binding energy as the difference of two total energies (ΔSCF), without and with a whole core hole. Its electron leaves the cell, the valence electrons relax, and the atoms and the other core electrons are held. The hole has no spin, and there is no spin–orbit coupling. Such an energy holds a constant of the PAW file, so only its shift is given, from a reference in the same supercell. Our own code aligns each cell with the perfect one by its far atoms' core levels, and takes out the potential of a charged defect's images, as Kumagai and Oba's point charges (Phys. Rev. B 89, 195205) in the crystal's calculated static permittivity. The warm-ups start from neutral atoms' density, which in a charged cell draws a harmless warning from VASP's mixer (BRMIX).", "definitions": "A positive shift is to a higher binding energy. It's that between two peaks of one sample, with one Fermi level, in the limit of few defects. A defect that moves the Fermi level also moves all the peaks together, which isn't counted. A charged defect's own potential is counted, with no screening by free carriers or by a nearby defect of the other sign. The initial-state part is from the Kohn–Sham core level in the ground state, and the screening part is the rest, which is negative where the electrons screen the hole better than at the reference. The final state is the one that an SCF with a closed shell reached, and there are no satellites, widths or intensities. Few atoms lie beside a dilute defect, so a shift doesn't show that its peak could be seen. A small v is a vacancy.", "lab_check": "This method missed its lab check, whose mark was a mean miss of 25%. On 36 shifts of a host's atom with one or two known bonds changed, r²SCAN's mean miss was 0.63 eV, or 56% of the measured shifts' mean size (59% in HSE06 and 52% in PBEsol). Of the 34 that were measured at 0.3 eV or more, it gave 33 the right sign and 1 almost no shift, but it gave the smaller shift of Si–H in silicon the wrong sign. All are lines of O, C, Si, Ge or As, so no metal's line was checked, and none was measured at a lone defect in a bulk crystal. They are of the same bond at a surface, at an interface or in a film, where its strain, screening and charge differ. Our shift was too large in 13 of the 14 where our defect was charged (mostly O–H), and too small in 15 of the 22 where it was neutral. On 6 shifts between two forms of a guest, mostly in heavily doped or implanted samples, r²SCAN's mean miss was 2.55 eV (89%), with every sign right. Most of that miss is from two shifts in SiO₂ between forms of opposite charge, which it made about 2.5 times too large.", "known_error": "In our tests in r²SCAN, a cell about twice as large moved 35 shifts at 16 charged defects by a mean 0.02 eV (1.5% of their mean size) and at most 0.08, and 12 shifts at 6 neutral ones by a mean 0.04 eV (6%) and at most 0.15, at a deep defect in silicon. A cutoff of 600 eV with harder PAW files for the light elements moved 20 shifts by a mean 0.01 eV (0.7%). Like atoms' core levels in the perfect cells differ by up to 0.04 eV, and mostly by under 0.01, so a shift of under 0.1 eV means little. Searching 61 defects again, with three times the random moves, found a lower state at 7 of their 183 stable charges (4%).", "notes": ["With one k-point, atoms that should be alike beside a deep defect in silicon can differ in their places and shifts, and the most shifted of them is the one given. ", "This PAW file for As freezes the shallow 3d shell that holds the hole, which can put its shifts off, above all beside O or F. ", "In our tests on a few gas molecules, the frozen core of this PAW file for Si made Si 2p shifts about 10% larger than all-electron ΔSCF's in PySCF with bonds to F or Cl, and about 20% with bonds to O."], "lines": [{"line": "As 3d", "atom": "As1", "which": "the defect's own As", "neighbours_in_r²SCAN": "1 C at 1.88 Å and 3 Si at 2.33 to 2.74 Å", "against": "the line of As_Si(+1) in the same crystal", "shift_eV": {"r²SCAN": -1.78, "HSE06": -1.87, "PBEsol": -1.59}, "agreement_between_methods": "The three methods agree on the sign. They span 0.28 eV, or 16% of their mean size.", "parts_in_r²SCAN_eV": {"initial_state": -1.71, "screening": -0.07}, "alignment_and_images_included_in_r²SCAN_eV": -0.41, "reference_sites_in_r²SCAN": [{"neighbours": "4 Si at 2.42 Å"}]}, {"line": "C 1s", "atom": "C2", "which": "the defect's own C", "neighbours_in_r²SCAN": "2 Si at 1.81 to 1.82 Å and 1 As at 1.88 Å", "against": "the line of C_Si(0) in the same crystal", "shift_eV": {"r²SCAN": -2.56, "HSE06": -2.71, "PBEsol": -2.32}, "agreement_between_methods": "The three methods agree on the sign. They span 0.39 eV, or 15% of their mean size.", "parts_in_r²SCAN_eV": {"initial_state": -2.38, "screening": -0.18}, "alignment_and_images_included_in_r²SCAN_eV": -0.16, "reference_sites_in_r²SCAN": [{"neighbours": "4 Si at 2.01 to 2.02 Å"}]}, {"line": "Si 2p", "atom": "Si4", "which": "the Si whose bonds the defect changes most, or one of several such, which is on or near a site of its own, 1.8 Å from the nearest part of the defect", "neighbours_in_r²SCAN": "1 C at 1.82 Å, 3 Si at 2.31 to 2.44 Å and 1 As at 2.74 Å", "against": "the line of Si in the perfect crystal", "shift_eV": {"r²SCAN": -0.33, "HSE06": -0.37, "PBEsol": -0.31}, "agreement_between_methods": "The three methods agree on the sign. They span 0.06 eV, or 18% of their mean size.", "parts_in_r²SCAN_eV": {"initial_state": -0.41, "screening": 0.08}, "alignment_and_images_included_in_r²SCAN_eV": -0.19, "reference_sites_in_r²SCAN": [{"neighbours": "4 Si at 2.36 Å"}]}], "structure_in_r²SCAN": {"shape": "One As lies between the sites, with 1 C at 1.88 Å and 3 Si at 2.33 to 2.74 Å. One C lies between the sites, with 2 Si at 1.81 to 1.82 Å and 1 As at 1.88 Å. Those two atoms are 1.88 Å apart.", "largest_force_eV_per_Å": 0.02, "triplet_above_the_closed_shell_at_this_structure_and_k_point_eV": 0.54, "nearest_and_most_shifted_atoms": {"columns": "atom, x, y and z (Å from the defect's middle), and initial-state shift (eV; As 3d, C 1s and Si 2p) from its own site in the perfect crystal, or for one of the defect's own atoms from its reference", "rows": ["As1 -0.182 0.189 0.901 -1.71", "C2 0.182 -0.189 -0.901 -2.38", "Si3 1.414 -1.411 -1.407 -0.32", "Si4 -1.002 1.011 -1.575 -0.41", "Si5 -1.202 -1.728 1.747 -0.23", "Si6 1.740 1.207 1.747 -0.23", "Si7 -2.306 2.306 0.024 -0.17", "Si8 0.268 2.561 2.942 -0.31", "Si9 -2.562 -0.267 2.947 -0.32", "Si10 -2.546 -0.243 -2.759 -0.51", "Si11 0.230 -2.965 -2.688 -0.45", "Si12 2.969 -0.224 -2.685 -0.45", "Si13 0.252 2.554 -2.756 -0.52", "Si14 -1.126 1.126 4.216 -0.18", "Si15 -1.149 -1.623 -4.047 -0.33", "Si16 1.625 1.153 -4.044 -0.33", "Si17 -3.898 1.143 -4.048 -0.33", "Si18 -1.139 3.902 -4.047 -0.33"]}, "references": {"As_Si(+1)": "One As lies on a 4-fold site of Si, with 4 Si at 2.42 Å.", "C_Si(0)": "One C lies on a 4-fold site of Si, with 4 Si at 2.01 to 2.02 Å."}, "primitive_cell_Å": ["0.0000 2.7221 -2.7221", "-2.7221 -2.7221 0.0000", "0.0000 2.7221 2.7221"], "supercell_matrix": [[-3, -6, -3], [-3, 0, 3], [-3, 0, -3]], "nearest_image_Å": 16.3}, "run_times": ["r²SCAN relaxation in VASP, with core levels and a triplet's single point, 2 runs (216 to 217 atoms): 1,877 to 1,992 s each on 16 vCPUs (AMD EPYC).", "r²SCAN relaxation of the perfect cell in VASP, with core levels and Bader charges (216 atoms): 645 s on 16 vCPUs (AMD EPYC).", "r²SCAN relaxation in VASP, with core levels, a triplet's single point and Bader charges (216 atoms): 1,351 s on 16 vCPUs (AMD EPYC).", "r²SCAN single point in VASP, and its Bader charges in critic2 (216 atoms): 600 s on 16 vCPUs (AMD EPYC).", "r²SCAN single points without a core hole and with each, in VASP, from a semilocal warm-up, 4 runs (216 to 217 atoms): 972 to 2,446 s each on 16 vCPUs (AMD EPYC).", "HSE06 single point without a core hole, in VASP, from a semilocal warm-up, 4 runs (216 to 217 atoms): 932 to 1,919 s each on 16 vCPUs (AMD EPYC, Intel Xeon).", "HSE06 single point with a core hole, in VASP, from a semilocal warm-up, 6 runs (216 to 217 atoms): 1,426 to 3,156 s each on 16 vCPUs (AMD EPYC).", "PBEsol single points without a core hole and with each, in VASP, from a semilocal warm-up, 4 runs (216 to 217 atoms): 415 to 1,105 s each on 16 vCPUs (AMD EPYC).", "PBEsol single point without a core hole, in VASP, from a semilocal warm-up (216 atoms): 205 s on 16 vCPUs (AMD EPYC)."]}